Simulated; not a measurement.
{"material": "amorphous Si₀.₈Be₀.₂O₁.₈ on GaN", "family": "amorphous insulators on GaN and silicon carbide", "design": {"channel": "GaN", "host": "Si", "guest": "Be", "share": 0.2, "nitrogen": 0}, "what": "one periodic stack of amorphous Si₀.₈Be₀.₂O₁.₈ and GaN(0001), with two interfaces", "formula": "Be9Ga120H18N120O90Si36", "method": "Quenched from the melt with the learned potential PET-MAD, and partly relaxed in r²SCAN with the channel's inner planes held. The barriers use this stack's line-up, HSE06 edges for the channel, and dielectric-dependent PBE0 edges for the vibrating glass. The channel is two mirrored halves, whose backs are capped with hydrogen and face each other across a gap.", "check_against_measurements": {"summary": "Barriers for holes were compared with 18 photoemission values from three groups, mostly of simple oxides on GaN. A change of insulator within one group's values was 0.63 eV off, against 1.03 eV for predicting no change, but among the metal oxides alone it was hardly better than predicting no change. Barriers for electrons failed the same check (1.6 eV off, no better than no change), and oxynitrides, the interface's own dipole and the other properties are unchecked.", "properties": {"barrier for holes": {"bar": "missed, with an error in a change of 0.63 eV, where 0.5 was allowed and predicting no change gives 1.03", "least_change_taken_as_resolved": "0.65 eV"}}, "failed": {"barrier for electrons": "an error in a change of 1.63 eV, against a bar of 0.50 and 1.60 for predicting no change"}}, "known_limit": "Against 12 measured cases on GaN and SiC, ten of this method's conduction edges were within about 0.8 eV, as often high as low. MgO's was about 3 eV too low, and that of an oxide of Al and Ti 1.5 eV too high. So a change in the barrier for electrons between insulators was no better than predicting none.", "caveats": ["By our own rule, a cell is partly crystallised if its cations' strongest Bragg peak is over half a perfect crystal's. Glassy ones have 0.15 to 0.4 of it, and some lie between.", "The hybrid's gaps of these glasses can miss those of real films by about 2 eV either way. Silica's is 9.9 eV against a measured 8.9 (Afanas'ev and Stesmans, 2000), and MgO's barriers on GaN are 2.3 eV for holes and 0.1 for electrons, against a measured 1.2 and 2.8 (Supardan and colleagues, 2019)."], "against_photoemission": "This very pair wasn't compared. In the check's SiO₂ on GaN, the barrier for holes is within 0.1 eV of the median of 2 series of measurements (whose values span 1.2 eV). This design may miss by another amount.", "quench_ps": 13.8, "partly_crystallised": false, "strongest_bragg_peak_of_the_cations": 0.251, "barriers_ev": {"electrons": 4.926, "holes": 1.208}, "r2scan_gap_at_one_k_point_ev": 0.975, "largest_force_left_ev_angstrom": 0.099, "structure_from_learned_potential": {"lattice_angstrom": [[9.567, 5.524, 0.0], [-9.567, 5.524, 0.0], [0.0, 0.0, 46.748]], "sites_fractional": [["Ga", 0.9971, 0.4992, 0.6003], ["Ga", 0.1553, 0.8397, 0.5962], ["Ga", 0.9999, 0.9997, 0.5995], ["Ga", 0.1573, 0.335, 0.5965], ["Ga", 0.3269, 0.6675, 0.5958], ["Ga", 0.3335, 0.1702, 0.5981], ["Ga", 0.4976, 0.5013, 0.603], ["Ga", 0.6695, 0.8333, 0.6034], ["Ga", 0.4953, 0.9968, 0.5988], ["Ga", 0.6597, 0.3319, 0.5987], ["Ga", 0.8307, 0.6642, 0.6001], ["Ga", 0.8169, 0.1639, 0.6021], ["N", 0.1636, 0.6745, 0.5865], ["N", 0.3278, 0.9999, 0.5862], ["N", 0.166, 0.1729, 0.5861], ["N", 0.3266, 0.5001, 0.5872], ["N", 0.5, 0.8287, 0.5869], ["N", 0.4934, 0.3378, 0.5851], ["N", 0.6638, 0.6654, 0.5878], ["N", 0.8328, 0.0034, 0.5882], ["N", 0.6559, 0.1648, 0.5846], ["N", 0.8314, 0.4965, 0.5865], ["N", 0.9903, 0.8315, 0.5839], ["N", 0.9879, 0.326, 0.5863], ["Ga", 0.1655, 0.6672, 0.5437], ["Ga", 0.3336, 0.0004, 0.5439], ["Ga", 0.1665, 0.167, 0.544], ["Ga", 0.334, 0.4995, 0.5442], ["Ga", 0.502, 0.8336, 0.5445], ["Ga", 0.4996, 0.3347, 0.5441], ["Ga", 0.6664, 0.6667, 0.5456], ["Ga", 0.833, 0.0007, 0.5456], ["Ga", 0.6662, 0.1672, 0.5439], ["Ga", 0.8329, 0.4996, 0.5447], ["Ga", 0.9979, 0.8327, 0.5431], ["Ga", 0.9969, 0.3314, 0.5443], ["N", 0.0, 0.5, 0.5309], ["N", 0.1667, 0.8333, 0.5309], ["N", 0.0, 0.0, 0.5309], ["N", 0.1667, 0.3333, 0.5309], ["N", 0.3333, 0.6667, 0.5309], ["N", 0.3333, 0.1667, 0.5309], ["N", 0.5, 0.5, 0.5309], ["N", 0.6667, 0.8333, 0.5309], ["N", 0.5, 0.0, 0.5309], ["N", 0.6667, 0.3333, 0.5309], ["N", 0.8333, 0.6667, 0.5309], ["N", 0.8333, 0.1667, 0.5309], ["Ga", 0.0, 0.5, 0.4891], ["Ga", 0.1667, 0.8333, 0.4891], ["Ga", 0.0, 0.0, 0.4891], ["Ga", 0.1667, 0.3333, 0.4891], ["Ga", 0.3333, 0.6667, 0.4891], ["Ga", 0.3333, 0.1667, 0.4891], ["Ga", 0.5, 0.5, 0.4891], ["Ga", 0.6667, 0.8333, 0.4891], ["Ga", 0.5, 0.0, 0.4891], ["Ga", 0.6667, 0.3333, 0.4891], ["Ga", 0.8333, 0.6667, 0.4891], ["Ga", 0.8333, 0.1667, 0.4891], ["N", 0.1667, 0.6667, 0.4754], ["N", 0.3333, 1.0, 0.4754], ["N", 0.1667, 0.1667, 0.4754], ["N", 0.3333, 0.5, 0.4754], ["N", 0.5, 0.8333, 0.4754], ["N", 0.5, 0.3333, 0.4754], ["N", 0.6667, 0.6667, 0.4754], ["N", 0.8333, 1.0, 0.4754], ["N", 0.6667, 0.1667, 0.4754], ["N", 0.8333, 0.5, 0.4754], ["N", 0.0, 0.8333, 0.4754], ["N", 1.0, 0.3333, 0.4754], ["Ga", 0.1667, 0.6667, 0.4335], ["Ga", 0.3333, 1.0, 0.4335], ["Ga", 0.1667, 0.1667, 0.4335], ["Ga", 0.3333, 0.5, 0.4335], ["Ga", 0.5, 0.8333, 0.4335], ["Ga", 0.5, 0.3333, 0.4335], ["Ga", 0.6667, 0.6667, 0.4335], ["Ga", 0.8333, 1.0, 0.4335], ["Ga", 0.6667, 0.1667, 0.4335], ["Ga", 0.8333, 0.5, 0.4335], ["Ga", 0.0, 0.8333, 0.4335], ["Ga", 1.0, 0.3333, 0.4335], ["N", 0.0, 0.5, 0.4198], ["N", 0.1667, 0.8333, 0.4198], ["N", 0.0, 0.0, 0.4198], ["N", 0.1667, 0.3333, 0.4198], ["N", 0.3333, 0.6667, 0.4198], ["N", 0.3333, 0.1667, 0.4198], ["N", 0.5, 0.5, 0.4198], ["N", 0.6667, 0.8333, 0.4198], ["N", 0.5, 0.0, 0.4198], ["N", 0.6667, 0.3333, 0.4198], ["N", 0.8333, 0.6667, 0.4198], ["N", 0.8333, 0.1667, 0.4198], ["Ga", 0.0, 0.5, 0.378], ["Ga", 0.1667, 0.8333, 0.378], ["Ga", 0.0, 0.0, 0.378], ["Ga", 0.1667, 0.3333, 0.378], ["Ga", 0.3333, 0.6667, 0.378], ["Ga", 0.3333, 0.1667, 0.378], ["Ga", 0.5, 0.5, 0.378], ["Ga", 0.6667, 0.8333, 0.378], ["Ga", 0.5, 0.0, 0.378], ["Ga", 0.6667, 0.3333, 0.378], ["Ga", 0.8333, 0.6667, 0.378], ["Ga", 0.8333, 0.1667, 0.378], ["N", 0.1667, 0.6667, 0.3643], ["N", 0.3333, 1.0, 0.3643], ["N", 0.1667, 0.1667, 0.3643], ["N", 0.3333, 0.5, 0.3643], ["N", 0.5, 0.8333, 0.3643], ["N", 0.5, 0.3333, 0.3643], ["N", 0.6667, 0.6667, 0.3643], ["N", 0.8333, 1.0, 0.3643], ["N", 0.6667, 0.1667, 0.3643], ["N", 0.8333, 0.5, 0.3643], ["N", 0.0, 0.8333, 0.3643], ["N", 1.0, 0.3333, 0.3643], ["H", 0.3333, 1.0, 0.3424], ["H", 0.1667, 0.1667, 0.3424], ["H", 0.3333, 0.5, 0.3424], ["H", 0.5, 0.8333, 0.3424], ["H", 0.6667, 0.6667, 0.3424], ["H", 0.6667, 0.1667, 0.3424], ["H", 0.8333, 0.5, 0.3424], ["H", 0.0, 0.8333, 0.3424], ["H", 1.0, 0.3333, 0.3424], ["Ga", 0.0027, 0.4983, 0.0003], ["Ga", 0.1616, 0.8219, 0.9981], ["Ga", 0.9962, 0.9902, 0.999], ["Ga", 0.172, 0.3396, 0.0023], ["Ga", 0.3393, 0.6706, 0.0017], ["Ga", 0.3314, 0.158, 0.0006], ["Ga", 0.5069, 0.502, 0.9987], ["Ga", 0.6733, 0.8341, 0.0011], ["Ga", 0.5055, 0.9994, 0.0012], ["Ga", 0.6764, 0.3333, 0.9978], ["Ga", 0.8297, 0.6588, 0.002], ["Ga", 0.8472, 0.1679, 0.9978], ["N", 0.1707, 0.6643, 0.0143], ["N", 0.3312, 0.9933, 0.0129], ["N", 0.1678, 0.1651, 0.0114], ["N", 0.3398, 0.5025, 0.0146], ["N", 0.5057, 0.8346, 0.0144], ["N", 0.5017, 0.328, 0.0107], ["N", 0.6656, 0.6653, 0.0151], ["N", 0.8401, 0.0019, 0.0142], ["N", 0.6755, 0.1647, 0.0125], ["N", 0.8358, 0.4944, 0.0149], ["N", 0.9993, 0.8257, 0.0139], ["N", 0.0041, 0.3343, 0.0145], ["Ga", 0.1668, 0.6663, 0.0556], ["Ga", 0.3325, 0.9982, 0.0553], ["Ga", 0.1662, 0.166, 0.0551], ["Ga", 0.3347, 0.5009, 0.0559], ["Ga", 0.5011, 0.8335, 0.0559], ["Ga", 0.5012, 0.3333, 0.0546], ["Ga", 0.6662, 0.6666, 0.056], ["Ga", 0.8344, 0.001, 0.0554], ["Ga", 0.669, 0.167, 0.0547], ["Ga", 0.8336, 0.4988, 0.0558], ["Ga", 0.0, 0.832, 0.0554], ["Ga", 0.9995, 0.3334, 0.0558], ["N", 0.0, 0.5, 0.0692], ["N", 0.1667, 0.8333, 0.0692], ["N", 0.0, 0.0, 0.0692], ["N", 0.1667, 0.3333, 0.0692], ["N", 0.3333, 0.6667, 0.0692], ["N", 0.3333, 0.1667, 0.0692], ["N", 0.5, 0.5, 0.0692], ["N", 0.6667, 0.8333, 0.0692], ["N", 0.5, 0.0, 0.0692], ["N", 0.6667, 0.3333, 0.0692], ["N", 0.8333, 0.6667, 0.0692], ["N", 0.8333, 0.1667, 0.0692], ["Ga", 0.0, 0.5, 0.1111], ["Ga", 0.1667, 0.8333, 0.1111], ["Ga", 0.0, 0.0, 0.1111], ["Ga", 0.1667, 0.3333, 0.1111], ["Ga", 0.3333, 0.6667, 0.1111], ["Ga", 0.3333, 0.1667, 0.1111], ["Ga", 0.5, 0.5, 0.1111], ["Ga", 0.6667, 0.8333, 0.1111], ["Ga", 0.5, 0.0, 0.1111], ["Ga", 0.6667, 0.3333, 0.1111], ["Ga", 0.8333, 0.6667, 0.1111], ["Ga", 0.8333, 0.1667, 0.1111], ["N", 0.1667, 0.6667, 0.1248], ["N", 0.3333, 1.0, 0.1248], ["N", 0.1667, 0.1667, 0.1248], ["N", 0.3333, 0.5, 0.1248], ["N", 0.5, 0.8333, 0.1248], ["N", 0.5, 0.3333, 0.1248], ["N", 0.6667, 0.6667, 0.1248], ["N", 0.8333, 1.0, 0.1248], ["N", 0.6667, 0.1667, 0.1248], ["N", 0.8333, 0.5, 0.1248], ["N", 0.0, 0.8333, 0.1248], ["N", 1.0, 0.3333, 0.1248], ["Ga", 0.1667, 0.6667, 0.1667], ["Ga", 0.3333, 1.0, 0.1667], ["Ga", 0.1667, 0.1667, 0.1667], ["Ga", 0.3333, 0.5, 0.1667], ["Ga", 0.5, 0.8333, 0.1667], ["Ga", 0.5, 0.3333, 0.1667], ["Ga", 0.6667, 0.6667, 0.1667], ["Ga", 0.8333, 1.0, 0.1667], ["Ga", 0.6667, 0.1667, 0.1667], ["Ga", 0.8333, 0.5, 0.1667], ["Ga", 0.0, 0.8333, 0.1667], ["Ga", 1.0, 0.3333, 0.1667], ["N", 0.0, 0.5, 0.1804], ["N", 0.1667, 0.8333, 0.1804], ["N", 0.0, 0.0, 0.1804], ["N", 0.1667, 0.3333, 0.1804], ["N", 0.3333, 0.6667, 0.1804], ["N", 0.3333, 0.1667, 0.1804], ["N", 0.5, 0.5, 0.1804], ["N", 0.6667, 0.8333, 0.1804], ["N", 0.5, 0.0, 0.1804], ["N", 0.6667, 0.3333, 0.1804], ["N", 0.8333, 0.6667, 0.1804], ["N", 0.8333, 0.1667, 0.1804], ["Ga", 0.0, 0.5, 0.2222], ["Ga", 0.1667, 0.8333, 0.2222], ["Ga", 0.0, 0.0, 0.2222], ["Ga", 0.1667, 0.3333, 0.2222], ["Ga", 0.3333, 0.6667, 0.2222], ["Ga", 0.3333, 0.1667, 0.2222], ["Ga", 0.5, 0.5, 0.2222], ["Ga", 0.6667, 0.8333, 0.2222], ["Ga", 0.5, 0.0, 0.2222], ["Ga", 0.6667, 0.3333, 0.2222], ["Ga", 0.8333, 0.6667, 0.2222], ["Ga", 0.8333, 0.1667, 0.2222], ["N", 0.1667, 0.6667, 0.2359], ["N", 0.3333, 1.0, 0.2359], ["N", 0.1667, 0.1667, 0.2359], ["N", 0.3333, 0.5, 0.2359], ["N", 0.5, 0.8333, 0.2359], ["N", 0.5, 0.3333, 0.2359], ["N", 0.6667, 0.6667, 0.2359], ["N", 0.8333, 1.0, 0.2359], ["N", 0.6667, 0.1667, 0.2359], ["N", 0.8333, 0.5, 0.2359], ["N", 0.0, 0.8333, 0.2359], ["N", 1.0, 0.3333, 0.2359], ["H", 0.3333, 1.0, 0.2577], ["H", 0.1667, 0.1667, 0.2577], ["H", 0.3333, 0.5, 0.2577], ["H", 0.5, 0.8333, 0.2577], ["H", 0.6667, 0.6667, 0.2577], ["H", 0.6667, 0.1667, 0.2577], ["H", 0.8333, 0.5, 0.2577], ["H", 0.0, 0.8333, 0.2577], ["H", 1.0, 0.3333, 0.2577], ["Si", 0.1569, 0.6177, 0.7546], ["Si", 0.238, 0.0423, 0.8247], ["Be", 0.5582, 0.8627, 0.8856], ["O", 0.9075, 0.0161, 0.8543], ["O", 0.4622, 0.3504, 0.6795], ["O", 0.7127, 0.8495, 0.6409], ["O", 0.1112, 0.2398, 0.7661], ["O", 0.6517, 0.2202, 0.8465], ["O", 0.0505, 0.6191, 0.7326], ["O", 0.8287, 0.9576, 0.9103], ["O", 0.926, 0.1874, 0.9615], ["O", 0.779, 0.8428, 0.6955], ["O", 0.0468, 0.2311, 0.8209], ["Be", 0.325, 0.902, 0.7424], ["Si", 0.5611, 0.0526, 0.7732], ["Be", 0.2914, 0.8062, 0.891], ["Si", 0.7662, 0.5985, 0.9346], ["O", 0.8829, 0.3612, 0.8166], ["O", 0.4517, 0.5813, 0.6949], ["O", 0.0812, 0.545, 0.7843], ["Si", 0.1209, 0.0267, 0.9387], ["O", 0.6498, 0.8256, 0.8093], ["Si", 0.6565, 0.3794, 0.7822], ["O", 0.3954, 0.7692, 0.875], ["Si", 0.7081, 0.8406, 0.9298], ["O", 0.9243, 0.6397, 0.9259], ["O", 0.4708, 0.9543, 0.8001], ["O", 0.5568, 0.1659, 0.6739], ["Si", 0.3886, 0.548, 0.7288], ["O", 0.611, 0.3899, 0.8149], ["O", 0.1458, 0.7755, 0.9598], ["O", 0.747, 0.5767, 0.9683], ["O", 0.1863, 0.8158, 0.8732], ["O", 0.8722, 0.4775, 0.6666], ["Si", 0.0584, 0.2654, 0.9412], ["Si", 0.5085, 0.2651, 0.6589], ["Si", 0.8416, 0.6076, 0.6665], ["O", 0.0976, 0.9898, 0.6306], ["O", 0.7833, 0.5235, 0.8699], ["O", 0.7381, 0.279, 0.9034], ["O", 0.7734, 0.0976, 0.8191], ["Si", 0.3457, 0.526, 0.949], ["O", 0.3204, 0.5186, 0.915], ["O", 0.7075, 0.8619, 0.9636], ["O", 0.5555, 0.8223, 0.92], ["O", 0.911, 0.077, 0.6658], ["Si", 0.7499, 0.9748, 0.7952], ["O", 0.0019, 0.4996, 0.9614], ["O", 0.1623, 0.2373, 0.6562], ["O", 0.6523, 0.9865, 0.68], ["O", 0.6856, 0.5793, 0.6729], ["Be", 0.8145, 0.9264, 0.8783], ["Si", 0.8561, 0.7774, 0.715], ["O", 0.4886, 0.9714, 0.6367], ["O", 0.2669, 0.5849, 0.7377], ["O", 0.4021, 0.1506, 0.8271], ["O", 0.3521, 0.1693, 0.6398], ["O", 0.7266, 0.6663, 0.8328], ["O", 0.0234, 0.3577, 0.6791], ["O", 0.7615, 0.6654, 0.7371], ["O", 0.465, 0.0282, 0.7462], ["O", 0.2356, 0.1214, 0.7368], ["Si", 0.7171, 0.1807, 0.8759], ["O", 0.1343, 0.6492, 0.6791], ["O", 0.4682, 0.5277, 0.64], ["O", 0.9401, 0.7929, 0.8662], ["O", 0.997, 0.9098, 0.7273], ["O", 0.8768, 0.2326, 0.8659], ["O", 0.9345, 0.7158, 0.6924], ["Si", 0.6445, 0.2906, 0.9282], ["Si", 0.0998, 0.8935, 0.8765], ["Si", 0.1745, 0.4967, 0.9007], ["O", 0.2757, 0.0575, 0.9547], ["O", 0.2903, 0.7028, 0.822], ["Si", 0.1818, 0.2345, 0.7365], ["O", 0.2689, 0.7833, 0.7676], ["Si", 0.1908, 0.1054, 0.6543], ["O", 0.3633, 0.676, 0.9608], ["O", 0.5737, 0.4092, 0.7587], ["O", 0.6807, 0.0093, 0.7682], ["O", 0.6897, 0.2944, 0.9604], ["Be", 0.6199, 0.5633, 0.75], ["O", 0.947, 0.628, 0.8237], ["O", 0.5139, 0.6141, 0.7502], ["O", 0.065, 0.1888, 0.7111], ["O", 0.896, 0.6851, 0.6359], ["O", 0.4577, 0.6181, 0.84], ["O", 0.644, 0.2161, 0.7853], ["O", 0.4741, 0.9715, 0.962], ["Si", 0.5395, 0.2793, 0.8408], ["O", 0.4871, 0.1631, 0.923], ["O", 0.1706, 0.0952, 0.8008], ["Si", 0.6172, 0.0758, 0.6575], ["Si", 0.7612, 0.9335, 0.6711], ["O", 0.6544, 0.4425, 0.9195], ["Si", 0.5165, 0.517, 0.6726], ["Be", 0.4439, 0.8283, 0.9401], ["O", 0.1814, 0.0335, 0.6838], ["Si", 0.0589, 0.1432, 0.7944], ["O", 0.7562, 0.1734, 0.6379], ["Be", 0.0949, 0.707, 0.7055], ["Si", 0.8509, 0.6485, 0.8478], ["O", 0.5154, 0.3384, 0.8697], ["Si", 0.0364, 0.2202, 0.6792], ["O", 0.002, 0.9445, 0.9618], ["Be", 0.6465, 0.445, 0.8844], ["O", 0.0538, 0.3457, 0.9126], ["O", 0.1679, 0.0283, 0.8554], ["O", 0.6185, 0.0216, 0.8815], ["O", 0.2015, 0.5163, 0.8664], ["O", 0.0815, 0.4961, 0.633], ["Si", 0.9366, 0.507, 0.8016], ["O", 0.6193, 0.3585, 0.6349], ["O", 0.2161, 0.8955, 0.8121], ["Si", 0.032, 0.4995, 0.6662], ["O", 0.216, 0.876, 0.7187], ["O", 0.6596, 0.8153, 0.8678], ["O", 0.1451, 0.6177, 0.914], ["Si", 0.3105, 0.8306, 0.8024], ["Be", 0.744, 0.2301, 0.8167], ["Si", 0.3901, 0.0185, 0.9394], ["O", 0.9056, 0.0069, 0.7877], ["O", 0.3094, 0.3798, 0.7277], ["O", 0.1356, 0.1779, 0.933], ["Si", 0.157, 0.9841, 0.7172], ["O", 0.1112, 0.9499, 0.9093], ["O", 0.3523, 0.8835, 0.9198], ["Si", 0.9133, 0.1513, 0.8421], ["O", 0.4631, 0.4962, 0.9605], ["O", 0.1898, 0.3938, 0.962], ["Si", 0.3351, 0.6488, 0.8503], ["Si", 0.0547, 0.6345, 0.9411], ["O", 0.7117, 0.6967, 0.9221], ["O", 0.8211, 0.4864, 0.7776], ["Si", 0.6258, 0.7299, 0.8378]]}, "structure_after_r2scan": {"lattice_angstrom": [[9.567, 5.524, 0.0], [-9.567, 5.524, 0.0], [0.0, 0.0, 46.748]], "sites_fractional": [["Ga", 0.9998, 0.5012, 0.6007], ["Ga", 0.156, 0.8404, 0.597], ["Ga", 0.0013, 0.9999, 0.5998], ["Ga", 0.1587, 0.3351, 0.598], ["Ga", 0.3274, 0.6675, 0.597], ["Ga", 0.3353, 0.1712, 0.5984], ["Ga", 0.4988, 0.503, 0.6033], ["Ga", 0.6713, 0.8347, 0.6039], ["Ga", 0.4959, 0.9972, 0.5992], ["Ga", 0.6611, 0.3334, 0.599], ["Ga", 0.8326, 0.6653, 0.6004], ["Ga", 0.8177, 0.1648, 0.6023], ["N", 0.165, 0.6756, 0.5863], ["N", 0.3287, 0.0006, 0.5864], ["N", 0.1674, 0.1735, 0.5864], ["N", 0.3275, 0.5005, 0.5875], ["N", 0.5009, 0.8293, 0.5872], ["N", 0.495, 0.3391, 0.5854], ["N", 0.6655, 0.6668, 0.588], ["N", 0.8345, 0.0048, 0.5882], ["N", 0.6568, 0.1657, 0.5848], ["N", 0.8331, 0.4975, 0.5866], ["N", 0.9916, 0.8327, 0.584], ["N", 0.9898, 0.3276, 0.5868], ["Ga", 0.1659, 0.6676, 0.544], ["Ga", 0.3335, 0.0004, 0.5442], ["Ga", 0.1667, 0.1673, 0.5444], ["Ga", 0.3336, 0.4994, 0.5446], ["Ga", 0.5018, 0.8333, 0.5449], ["Ga", 0.4998, 0.3349, 0.5444], ["Ga", 0.6666, 0.6669, 0.5459], ["Ga", 0.8333, 0.001, 0.5458], ["Ga", 0.6661, 0.1672, 0.5442], ["Ga", 0.8333, 0.4997, 0.545], ["Ga", 0.9981, 0.8329, 0.5434], ["Ga", 0.9974, 0.3315, 0.5448], ["N", 0.0, 0.5, 0.5309], ["N", 0.1667, 0.8333, 0.5309], ["N", 0.0, 0.0, 0.5309], ["N", 0.1667, 0.3333, 0.5309], ["N", 0.3333, 0.6667, 0.5309], ["N", 0.3333, 0.1667, 0.5309], ["N", 0.5, 0.5, 0.5309], ["N", 0.6667, 0.8333, 0.5309], ["N", 0.5, 0.0, 0.5309], ["N", 0.6667, 0.3333, 0.5309], ["N", 0.8333, 0.6667, 0.5309], ["N", 0.8333, 0.1667, 0.5309], ["Ga", 0.0, 0.5, 0.4891], ["Ga", 0.1667, 0.8333, 0.4891], ["Ga", 0.0, 0.0, 0.4891], ["Ga", 0.1667, 0.3333, 0.4891], ["Ga", 0.3333, 0.6667, 0.4891], ["Ga", 0.3333, 0.1667, 0.4891], ["Ga", 0.5, 0.5, 0.4891], ["Ga", 0.6667, 0.8333, 0.4891], ["Ga", 0.5, 0.0, 0.4891], ["Ga", 0.6667, 0.3333, 0.4891], ["Ga", 0.8333, 0.6667, 0.4891], ["Ga", 0.8333, 0.1667, 0.4891], ["N", 0.1667, 0.6667, 0.4754], ["N", 0.3333, 1.0, 0.4754], ["N", 0.1667, 0.1667, 0.4754], ["N", 0.3333, 0.5, 0.4754], ["N", 0.5, 0.8333, 0.4754], ["N", 0.5, 0.3333, 0.4754], ["N", 0.6667, 0.6667, 0.4754], ["N", 0.8333, 1.0, 0.4754], ["N", 0.6667, 0.1667, 0.4754], ["N", 0.8333, 0.5, 0.4754], ["N", 0.0, 0.8333, 0.4754], ["N", 1.0, 0.3333, 0.4754], ["Ga", 0.1667, 0.6667, 0.4335], ["Ga", 0.3333, 1.0, 0.4335], ["Ga", 0.1667, 0.1667, 0.4335], ["Ga", 0.3333, 0.5, 0.4335], ["Ga", 0.5, 0.8333, 0.4335], ["Ga", 0.5, 0.3333, 0.4335], ["Ga", 0.6667, 0.6667, 0.4335], ["Ga", 0.8333, 1.0, 0.4335], ["Ga", 0.6667, 0.1667, 0.4335], ["Ga", 0.8333, 0.5, 0.4335], ["Ga", 0.0, 0.8333, 0.4335], ["Ga", 1.0, 0.3333, 0.4335], ["N", 0.0, 0.5, 0.4198], ["N", 0.1667, 0.8333, 0.4198], ["N", 0.0, 0.0, 0.4198], ["N", 0.1667, 0.3333, 0.4198], ["N", 0.3333, 0.6667, 0.4198], ["N", 0.3333, 0.1667, 0.4198], ["N", 0.5, 0.5, 0.4198], ["N", 0.6667, 0.8333, 0.4198], ["N", 0.5, 0.0, 0.4198], ["N", 0.6667, 0.3333, 0.4198], ["N", 0.8333, 0.6667, 0.4198], ["N", 0.8333, 0.1667, 0.4198], ["Ga", 0.0, 0.5, 0.378], ["Ga", 0.1667, 0.8333, 0.378], ["Ga", 0.0, 0.0, 0.378], ["Ga", 0.1667, 0.3333, 0.378], ["Ga", 0.3333, 0.6667, 0.378], ["Ga", 0.3333, 0.1667, 0.378], ["Ga", 0.5, 0.5, 0.378], ["Ga", 0.6667, 0.8333, 0.378], ["Ga", 0.5, 0.0, 0.378], ["Ga", 0.6667, 0.3333, 0.378], ["Ga", 0.8333, 0.6667, 0.378], ["Ga", 0.8333, 0.1667, 0.378], ["N", 0.1667, 0.6667, 0.3643], ["N", 0.3333, 1.0, 0.3643], ["N", 0.1667, 0.1667, 0.3643], ["N", 0.3333, 0.5, 0.3643], ["N", 0.5, 0.8333, 0.3643], ["N", 0.5, 0.3333, 0.3643], ["N", 0.6667, 0.6667, 0.3643], ["N", 0.8333, 1.0, 0.3643], ["N", 0.6667, 0.1667, 0.3643], ["N", 0.8333, 0.5, 0.3643], ["N", 0.0, 0.8333, 0.3643], ["N", 1.0, 0.3333, 0.3643], ["H", 0.3333, 1.0, 0.3424], ["H", 0.1667, 0.1667, 0.3424], ["H", 0.3333, 0.5, 0.3424], ["H", 0.5, 0.8333, 0.3424], ["H", 0.6667, 0.6667, 0.3424], ["H", 0.6667, 0.1667, 0.3424], ["H", 0.8333, 0.5, 0.3424], ["H", 0.0, 0.8333, 0.3424], ["H", 1.0, 0.3333, 0.3424], ["Ga", 0.003, 0.5, 0.0003], ["Ga", 0.1625, 0.8233, 0.9982], ["Ga", 0.9973, 0.9919, 0.9989], ["Ga", 0.1723, 0.3413, 0.0021], ["Ga", 0.3399, 0.6721, 0.0015], ["Ga", 0.3317, 0.1585, 0.9999], ["Ga", 0.5069, 0.503, 0.9988], ["Ga", 0.674, 0.8357, 0.001], ["Ga", 0.5059, 0.001, 0.0014], ["Ga", 0.6768, 0.3349, 0.9981], ["Ga", 0.8303, 0.6605, 0.002], ["Ga", 0.8483, 0.1694, 0.9977], ["N", 0.1714, 0.6656, 0.0143], ["N", 0.3316, 0.9945, 0.0131], ["N", 0.1689, 0.1671, 0.0114], ["N", 0.34, 0.504, 0.0146], ["N", 0.5064, 0.836, 0.0144], ["N", 0.502, 0.3291, 0.0108], ["N", 0.666, 0.6666, 0.0151], ["N", 0.8412, 0.0035, 0.0142], ["N", 0.6764, 0.1662, 0.0126], ["N", 0.8362, 0.496, 0.015], ["N", 0.0003, 0.8274, 0.0139], ["N", 0.0049, 0.336, 0.0145], ["Ga", 0.1669, 0.6664, 0.0555], ["Ga", 0.3324, 0.9984, 0.0552], ["Ga", 0.1664, 0.1663, 0.0549], ["Ga", 0.3347, 0.5011, 0.0558], ["Ga", 0.5011, 0.8336, 0.0558], ["Ga", 0.501, 0.3332, 0.0544], ["Ga", 0.6661, 0.6668, 0.0559], ["Ga", 0.8347, 0.0013, 0.0553], ["Ga", 0.6693, 0.1672, 0.0546], ["Ga", 0.8337, 0.4991, 0.0558], ["Ga", 0.0, 0.8322, 0.0553], ["Ga", 0.9996, 0.3337, 0.0556], ["N", 0.0, 0.5, 0.0692], ["N", 0.1667, 0.8333, 0.0692], ["N", 0.0, 0.0, 0.0692], ["N", 0.1667, 0.3333, 0.0692], ["N", 0.3333, 0.6667, 0.0692], ["N", 0.3333, 0.1667, 0.0692], ["N", 0.5, 0.5, 0.0692], ["N", 0.6667, 0.8333, 0.0692], ["N", 0.5, 0.0, 0.0692], ["N", 0.6667, 0.3333, 0.0692], ["N", 0.8333, 0.6667, 0.0692], ["N", 0.8333, 0.1667, 0.0692], ["Ga", 0.0, 0.5, 0.1111], ["Ga", 0.1667, 0.8333, 0.1111], ["Ga", 0.0, 0.0, 0.1111], ["Ga", 0.1667, 0.3333, 0.1111], ["Ga", 0.3333, 0.6667, 0.1111], ["Ga", 0.3333, 0.1667, 0.1111], ["Ga", 0.5, 0.5, 0.1111], ["Ga", 0.6667, 0.8333, 0.1111], ["Ga", 0.5, 0.0, 0.1111], ["Ga", 0.6667, 0.3333, 0.1111], ["Ga", 0.8333, 0.6667, 0.1111], ["Ga", 0.8333, 0.1667, 0.1111], ["N", 0.1667, 0.6667, 0.1248], ["N", 0.3333, 1.0, 0.1248], ["N", 0.1667, 0.1667, 0.1248], ["N", 0.3333, 0.5, 0.1248], ["N", 0.5, 0.8333, 0.1248], ["N", 0.5, 0.3333, 0.1248], ["N", 0.6667, 0.6667, 0.1248], ["N", 0.8333, 1.0, 0.1248], ["N", 0.6667, 0.1667, 0.1248], ["N", 0.8333, 0.5, 0.1248], ["N", 0.0, 0.8333, 0.1248], ["N", 1.0, 0.3333, 0.1248], ["Ga", 0.1667, 0.6667, 0.1667], ["Ga", 0.3333, 1.0, 0.1667], ["Ga", 0.1667, 0.1667, 0.1667], ["Ga", 0.3333, 0.5, 0.1667], ["Ga", 0.5, 0.8333, 0.1667], ["Ga", 0.5, 0.3333, 0.1667], ["Ga", 0.6667, 0.6667, 0.1667], ["Ga", 0.8333, 1.0, 0.1667], ["Ga", 0.6667, 0.1667, 0.1667], ["Ga", 0.8333, 0.5, 0.1667], ["Ga", 0.0, 0.8333, 0.1667], ["Ga", 1.0, 0.3333, 0.1667], ["N", 0.0, 0.5, 0.1804], ["N", 0.1667, 0.8333, 0.1804], ["N", 0.0, 0.0, 0.1804], ["N", 0.1667, 0.3333, 0.1804], ["N", 0.3333, 0.6667, 0.1804], ["N", 0.3333, 0.1667, 0.1804], ["N", 0.5, 0.5, 0.1804], ["N", 0.6667, 0.8333, 0.1804], ["N", 0.5, 0.0, 0.1804], ["N", 0.6667, 0.3333, 0.1804], ["N", 0.8333, 0.6667, 0.1804], ["N", 0.8333, 0.1667, 0.1804], ["Ga", 0.0, 0.5, 0.2222], ["Ga", 0.1667, 0.8333, 0.2222], ["Ga", 0.0, 0.0, 0.2222], ["Ga", 0.1667, 0.3333, 0.2222], ["Ga", 0.3333, 0.6667, 0.2222], ["Ga", 0.3333, 0.1667, 0.2222], ["Ga", 0.5, 0.5, 0.2222], ["Ga", 0.6667, 0.8333, 0.2222], ["Ga", 0.5, 0.0, 0.2222], ["Ga", 0.6667, 0.3333, 0.2222], ["Ga", 0.8333, 0.6667, 0.2222], ["Ga", 0.8333, 0.1667, 0.2222], ["N", 0.1667, 0.6667, 0.2359], ["N", 0.3333, 1.0, 0.2359], ["N", 0.1667, 0.1667, 0.2359], ["N", 0.3333, 0.5, 0.2359], ["N", 0.5, 0.8333, 0.2359], ["N", 0.5, 0.3333, 0.2359], ["N", 0.6667, 0.6667, 0.2359], ["N", 0.8333, 1.0, 0.2359], ["N", 0.6667, 0.1667, 0.2359], ["N", 0.8333, 0.5, 0.2359], ["N", 0.0, 0.8333, 0.2359], ["N", 1.0, 0.3333, 0.2359], ["H", 0.3333, 1.0, 0.2577], ["H", 0.1667, 0.1667, 0.2577], ["H", 0.3333, 0.5, 0.2577], ["H", 0.5, 0.8333, 0.2577], ["H", 0.6667, 0.6667, 0.2577], ["H", 0.6667, 0.1667, 0.2577], ["H", 0.8333, 0.5, 0.2577], ["H", 0.0, 0.8333, 0.2577], ["H", 1.0, 0.3333, 0.2577], ["Si", 0.1675, 0.6267, 0.7555], ["Si", 0.2481, 0.0528, 0.8247], ["Be", 0.5685, 0.8732, 0.8854], ["O", 0.9193, 0.0301, 0.8556], ["O", 0.4677, 0.3543, 0.6799], ["O", 0.7199, 0.8554, 0.6411], ["O", 0.1187, 0.2482, 0.7661], ["O", 0.6609, 0.2306, 0.8467], ["O", 0.062, 0.629, 0.7334], ["O", 0.8364, 0.9646, 0.9111], ["O", 0.9304, 0.1924, 0.9617], ["O", 0.7828, 0.8456, 0.6958], ["O", 0.0578, 0.2426, 0.8215], ["Be", 0.3352, 0.9113, 0.7428], ["Si", 0.5715, 0.0641, 0.7734], ["Be", 0.3089, 0.8268, 0.8895], ["Si", 0.77, 0.6046, 0.9345], ["O", 0.8926, 0.3739, 0.8175], ["O", 0.4594, 0.5863, 0.6954], ["O", 0.0913, 0.5561, 0.7852], ["Si", 0.1259, 0.0327, 0.9388], ["O", 0.6585, 0.838, 0.81], ["Si", 0.6665, 0.3901, 0.7826], ["O", 0.4062, 0.7804, 0.8746], ["Si", 0.7128, 0.8468, 0.9299], ["O", 0.9285, 0.6474, 0.9261], ["O", 0.4814, 0.9667, 0.8005], ["O", 0.558, 0.1665, 0.6744], ["Si", 0.3998, 0.5571, 0.7298], ["O", 0.6208, 0.401, 0.8152], ["O", 0.1493, 0.778, 0.9601], ["O", 0.7505, 0.5825, 0.9682], ["O", 0.1948, 0.8249, 0.8731], ["O", 0.8806, 0.4844, 0.6674], ["Si", 0.0618, 0.2704, 0.941], ["Si", 0.5117, 0.2672, 0.6593], ["Si", 0.8487, 0.6137, 0.6669], ["O", 0.0999, 0.9904, 0.6311], ["O", 0.7918, 0.5349, 0.8705], ["O", 0.743, 0.2852, 0.9038], ["O", 0.7843, 0.1097, 0.8197], ["Si", 0.3481, 0.5302, 0.9488], ["O", 0.3239, 0.5244, 0.9149], ["O", 0.7114, 0.8663, 0.9638], ["O", 0.5615, 0.8304, 0.92], ["O", 0.9144, 0.0822, 0.6675], ["Si", 0.7596, 0.9866, 0.7959], ["O", 0.0002, 0.5028, 0.9616], ["O", 0.1629, 0.2397, 0.6548], ["O", 0.6526, 0.9862, 0.6802], ["O", 0.6915, 0.5825, 0.6728], ["Be", 0.8246, 0.9367, 0.8789], ["Si", 0.8639, 0.7836, 0.715], ["O", 0.4885, 0.9729, 0.637], ["O", 0.2766, 0.5917, 0.7388], ["O", 0.412, 0.1598, 0.8271], ["O", 0.3556, 0.1733, 0.6399], ["O", 0.7358, 0.6773, 0.8332], ["O", 0.0297, 0.3636, 0.6792], ["O", 0.771, 0.6695, 0.7368], ["O", 0.4744, 0.0382, 0.7465], ["O", 0.244, 0.1279, 0.7374], ["Si", 0.7251, 0.1902, 0.8759], ["O", 0.1446, 0.655, 0.6801], ["O", 0.473, 0.5307, 0.6404], ["O", 0.9484, 0.8037, 0.8668], ["O", 0.0041, 0.9176, 0.7273], ["O", 0.8859, 0.2441, 0.8665], ["O", 0.9422, 0.7241, 0.6922], ["Si", 0.6474, 0.2964, 0.9282], ["Si", 0.1092, 0.9034, 0.8763], ["Si", 0.178, 0.5025, 0.9004], ["O", 0.28, 0.0624, 0.9554], ["O", 0.301, 0.7144, 0.8221], ["Si", 0.1941, 0.2442, 0.7371], ["O", 0.2804, 0.7936, 0.7678], ["Si", 0.1938, 0.1084, 0.6543], ["O", 0.3676, 0.6807, 0.9608], ["O", 0.5822, 0.4189, 0.7592], ["O", 0.6916, 0.0213, 0.7686], ["O", 0.6891, 0.2975, 0.9607], ["Be", 0.63, 0.5722, 0.7504], ["O", 0.9575, 0.6402, 0.8243], ["O", 0.5272, 0.6274, 0.7508], ["O", 0.082, 0.202, 0.7108], ["O", 0.9022, 0.6876, 0.6359], ["O", 0.4669, 0.627, 0.8404], ["O", 0.6543, 0.2274, 0.7857], ["O", 0.4773, 0.9771, 0.9623], ["Si", 0.5484, 0.289, 0.8408], ["O", 0.4897, 0.1692, 0.9232], ["O", 0.1807, 0.1066, 0.801], ["Si", 0.6175, 0.0759, 0.6578], ["Si", 0.7649, 0.9371, 0.6717], ["O", 0.6588, 0.4487, 0.9196], ["Si", 0.5225, 0.5213, 0.673], ["Be", 0.4475, 0.8325, 0.9398], ["O", 0.1894, 0.0424, 0.6841], ["Si", 0.0686, 0.1542, 0.7948], ["O", 0.757, 0.1726, 0.6382], ["Be", 0.1102, 0.7165, 0.7066], ["Si", 0.86, 0.6594, 0.8482], ["O", 0.5233, 0.3464, 0.8699], ["Si", 0.0431, 0.2265, 0.6794], ["O", 0.0074, 0.9487, 0.9618], ["Be", 0.6542, 0.4537, 0.8843], ["O", 0.0588, 0.3499, 0.9122], ["O", 0.1785, 0.0389, 0.8555], ["O", 0.6255, 0.0313, 0.8817], ["O", 0.2092, 0.5264, 0.8663], ["O", 0.0893, 0.5052, 0.6334], ["Si", 0.9463, 0.519, 0.8023], ["O", 0.6238, 0.3589, 0.6354], ["O", 0.2256, 0.9056, 0.8122], ["Si", 0.0404, 0.5071, 0.6669], ["O", 0.2252, 0.8848, 0.7189], ["O", 0.6698, 0.8259, 0.8682], ["O", 0.1458, 0.6183, 0.9147], ["Si", 0.3213, 0.8421, 0.8026], ["Be", 0.7545, 0.2422, 0.817], ["Si", 0.3943, 0.0241, 0.9394], ["O", 0.9152, 0.0174, 0.7887], ["O", 0.3252, 0.3891, 0.7295], ["O", 0.1416, 0.1844, 0.9339], ["Si", 0.1647, 0.9918, 0.7176], ["O", 0.1215, 0.9592, 0.9093], ["O", 0.357, 0.8895, 0.9198], ["Si", 0.9242, 0.1634, 0.8427], ["O", 0.4638, 0.4987, 0.9608], ["O", 0.1917, 0.3997, 0.962], ["Si", 0.344, 0.6581, 0.8503], ["Si", 0.0567, 0.6377, 0.9411], ["O", 0.7137, 0.7018, 0.9222], ["O", 0.8308, 0.4982, 0.7783], ["Si", 0.6348, 0.7404, 0.838]]}, "definitions": "The barrier for holes is the channel's valence edge less the insulator's, and that for electrons is the insulator's conduction edge less the channel's. By our own rule, the glass's valence edge passes over one filled level for every 20 anions, which in oxides usually puts it 0.2 to 0.7 eV under the highest, and with nitrogen can put it further. Its conduction edge passes over up to as many empty levels that are spread over fewer than ten atoms.", "run_times": ["r²SCAN and HSE06 on the channel's crystal (4 atoms): 11 s on 16 vCPUs (Intel Xeon).", "melt, quench and vibrations of the glass with PET-MAD, 6 runs (126 atoms): 2,245 to 2,468 s each on 4 vCPUs (AMD EPYC).", "r²SCAN relaxation of the glass in the DFT code, 6 runs (126 atoms): 110 to 371 s each on 16 vCPUs (AMD EPYC).", "levels of the glass in the DFT code, once with HSE06 and twice with dielectric-dependent PBE0, 6 runs (126 atoms): 200 to 376 s each on 16 vCPUs (AMD EPYC, Intel Xeon).", "melt and quench of the insulator on the channel with PET-MAD, 10 runs (303 atoms): 784 to 2,208 s each on 16 vCPUs (AMD EPYC, Intel Xeon).", "r²SCAN relaxation of the stack in the DFT code, 10 runs (393 atoms): 309 to 665 s each on 16 vCPUs (AMD EPYC, Intel Xeon)."]}